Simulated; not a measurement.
{"film": "amorphous InGaZnO₄ (cooled at 270 K/ps)", "defect": "one added H", "series": "Added H atoms in amorphous InGaZnO₄ (cooled at 270 K/ps), from site to site", "method": "Plane-wave PAW DFT in our DFT code, at the one k-point (¼, ¼, ¼) and at the film's own fixed lattice. r²SCAN found the structures, with the middle of a smooth cutoff at 330 eV in the searches and then at 540 eV. HSE06, DD-PBE0 and HISS are single points at those structures, at 510 eV. DD-PBE0 has 1/ε∞ = 0.279 of exact exchange, by the film's calculated ε∞, and HISS is a double range-separated hybrid. An even number of electrons was relaxed without spin, and then tested for a lower magnetic state in r²SCAN, but in the hybrids only at saddles with a narrow gap. \"HSE06, relaxed\" is no single point, but has each structure converged again in HSE06. At each charge DFT relaxed starting structures about the site, and for a full shell that stayed there a learned potential proposed more. The lowest form at the site was taken, which needn't be the lowest in the cell. Where hops were searched, it then settled, step by step, into any lower minimum that it reaches with its electrons kept, either over less than 0.2 eV or, if that minimum is no hop away, by a way no higher than its lowest hop. Values are for the settled form unless they say otherwise. H was searched throughout one sphere, of radius 3.5 Å about an O, so its forms lie at different places. At +1 it's a hydroxyl. At −1 it was searched as H⁻ on metal, and separately as a hydroxyl beside two electrons that metals trap within 4.2 Å of the H, and a level takes the lower of those in each method unless it says otherwise. That second search mostly began by drawing two metals together as the O between them made way. It had no learned potential, hops or settling, so how fast its form arises is unknown, and charge 0 wasn't started from it. A hop moves an O or H by over 1.5 Å to another site, or changes what an H is bonded to. It keeps any trapped electrons at every minimum and saddle on its way, and in r²SCAN has a barrier back of at least 0.15 eV. Its barrier is r²SCAN's highest saddle over the start, with no zero-point energy or correction for images. Where it has several, those within 0.1 eV of that one were tested too, and some lower ones, as where its prefactor is large. Its rate adds the waiting time over any of them that lengthens the wait by a quarter or more in some method. An untested one may still be the slowest. A rate is along that one way, and counts no time in any minimum but the start. A hop's end may fall further. A single hop may be undone, so these aren't the activation energies of diffusion. Climbing-image nudged elastic bands (NEBs) ran towards the likeliest neighbouring minima. A saddle was sought at each hump, and any that converged was relaxed down both sides, until saddles, or NEBs with no hump, joined the two ends, or a few rounds had run. The lowest hops found are given, with each sort of end in turn. Rates are from harmonic transition-state theory with quantum modes and no thermal expansion, times Skodje and Truhlar's tunnelling factor for a parabolic barrier. A prefactor is one saddle's rate divided by exp(−barrier/kT), so it includes the zero-point energy, which the barrier leaves out. Every method's rate has r²SCAN's prefactor, in which any other mode within 15 cm⁻¹ of zero counts as 15. The modes are the whole cell's, at the lower cutoff. Structures and charges are r²SCAN's. In, Ga and Zn count as bonded to O within 2.65, 2.35 and 2.5 Å, and to H within 2.45, 2.2 and 2.25. A bond to O is broken or made if it passes that by 0.15 Å on both sides. Coordinates are in Å from the O, the vacant site, the H or the middle of two H.", "film's_making": "The film is modelled by 8 cubic, periodic and stoichiometric cells of 168 atoms, with no surface and no hydrogen of their own. A learned potential cooled each from a melt, at 270 K/ps from 1,900 to 700 K, at no pressure. r²SCAN relaxed the cells to zero pressure, though a cube keeps a shear stress of about 1 GPa, and aged them: it put a vacancy (neutral, and +2) or a proton at each O, or a hydride beside each metal atom, relaxed, undid that and relaxed again, and kept any form that was over 0.04 eV lower with no O–O or metal–metal bond. A wider search can still find lower ones. A sputtered or ALD film isn't made so, and its structure may differ.", "known_errors": "At 34 sites r²SCAN's search was repeated with twice the effort and another seed. Of their 50 lowest barriers, 37 stayed within 0.05 eV. The rest moved by a median of 24%, and three several-fold, mostly as the defect began in another form. At the full cutoff and with opposite finite differences, 12 hops' r²SCAN prefactors moved by 0.08 of a decade (root mean square; 20%), but the harmonic approximation itself wasn't tested. Converged again in cells eight times as large, in r²SCAN at the lower cutoff, 61 barriers moved by 0.10 eV (root mean square; 12% of their mean), and most where the defect rearranges the film widely. Nine more had saddles whose filled level lay over r²SCAN's conduction edge or within 0.3 eV of it, and at least four of those ionised. Even with their electrons kept at the defect, the nine fell by 25% on average (17% in HSE06 at those structures), and two by over 75%. At the same structures, 31 r²SCAN barriers differed in VASP by 0.05 eV (root mean square; 6%). Against the RPA at the same structures, 36 barriers of defects with H were on average 12% lower in r²SCAN, and 7 to 8% in HSE06 and DD-PBE0, while HISS's scattered by 12%. For 24 of bare vacancies, the root mean square difference was 5% in HSE06 and DD-PBE0, 10% in r²SCAN and 14% in HISS. ", "lab_check": "We found no measurement of single hops in a film, or of H⁻'s, so only H⁺'s long-range diffusion was tested. For H⁺ in crystalline In₂O₃, HSE06's diffusivity at 450 °C was 6 times the measured one, within our bar of 30 times, but its activation energy was 44% (0.21 eV) too high, which misses our bar of 25%. In amorphous InGaZnO₄, HSE06's diffusivity (a geometric mean of eight cells) was off from four measured ones by a factor of 12 (from the logarithms' root mean square), within the bar of 30, being about 12 times too low at 100 °C and 19 times too high at 400. Its activation energy was 54% (0.44 eV) over the slope through those four, which misses the bar of 25%, and the other methods' were 46 to 68% over. The search was widened after the first comparison, in which HSE06 had a factor of 14 and 61%. The four are from one study, by way of a later paper's figure, of films rich in H whose ratio we took to be 1:1:1, and don't lie on one line: deuterium's slope up to 200 °C is 0.89 eV, and H's from 300 °C is 1.29. In crystalline ZnO, where we set no bar as measured slopes disagree, HSE06's diffusivity at 300 °C was about 85 times two measured ones, which traps may lower. Models of films' anneals and transistors' drift that were built on like calculations have missed their tests against measurements.", "cell": {"atoms": "In24 Ga24 Zn24 O96", "side_Å": 13.01, "film's_density_g/cm³": 5.75}, "site": "cell 3, site 167, an O that was chosen at random, apart from its cell's others", "charges": [{"charge": "+1", "start": {"hydrogen_is": "a hydroxyl", "hydrogen": [{"nearest_O_Å": 1.017, "next_O_Å": 1.56, "between_those_O_Å": 2.57, "nearest_O's_metals": "Ga at 1.89 Å (4 O), Zn at 2.00 Å (4 O), In at 2.48 Å (6 O)", "Bader_charge_e": 0.63}]}, "search": "33 relaxations at neighbouring places, 53 NEBs and 53 saddles", "hops": [{"hop": "the proton moves to another O", "saddles_on_the_way": 2, "H_moves_Å": [2.02], "film's_change": {"furthest_move": "In by 0.68 Å", "move_over_0.5_Å": "2 In", "bonds_broken": "1 In–O", "bonds_made": "1 In–O"}, "saddle": {"its_unstable_mode_moves_most": "H", "hydrogen": [{"nearest_O_Å": 1.069, "next_O_Å": 1.43, "between_those_O_Å": 2.48, "nearest_O's_metals": "In at 2.07 Å (5 O), In at 2.08 Å (5 O), In at 2.30 Å (6 O)", "Bader_charge_e": 0.62}], "atoms_within_3.5_Å_of_the_moving_H_xyz": "H 0.00 0.00 0.00; O 0.59 0.87 0.22; O -0.83 -0.97 -0.66; In 0.08 1.45 -1.71; O 0.64 -1.09 1.99; Zn -0.29 -2.25 0.70; O -1.86 1.65 -0.62; In 2.42 0.16 0.86; In -0.92 2.31 1.19; In -2.73 -0.32 0.16; O -2.23 0.65 1.99; Zn -0.93 -1.65 -2.53; O -0.88 0.32 -3.19; O -2.41 -2.32 1.00", "imaginary_wavenumber_cm⁻¹": 70}, "end": {"hydrogen_is": "a hydroxyl", "hydrogen": [{"nearest_O_Å": 0.993, "next_O_Å": 1.67, "between_those_O_Å": 2.66, "nearest_O's_metals": "Zn at 1.99 Å (4 O), Zn at 2.05 Å (4 O), In at 2.24 Å (6 O)", "Bader_charge_e": 0.6}]}, "end_over_the_start_eV": {"r²SCAN": 0.22, "HSE06": 0.18, "DD-PBE0": 0.16, "HISS": 0.1, "HSE06, relaxed": 0.19}, "barrier_eV": {"r²SCAN": 0.52, "HSE06": 0.51, "DD-PBE0": 0.5, "HISS": 0.49, "HSE06, relaxed": 0.52}, "barrier's_range_across_methods": {"eV": 0.03, "percent_of_their_mean": 6}, "zero-point_change_eV": -0.03, "rates": {"100 °C": {"prefactor_THz": 9.7, "log10_of_the_rate_per_second": {"r²SCAN": 5.9, "HSE06": 6.1, "DD-PBE0": 6.2, "HISS": 6.4, "HSE06, relaxed": 6.0}, "range_in_decades": 0.4, "H's_rate_over_D's": 1.4}, "250 °C": {"prefactor_THz": 7.9, "log10_of_the_rate_per_second": {"r²SCAN": 7.9, "HSE06": 8.0, "DD-PBE0": 8.0, "HISS": 8.2, "HSE06, relaxed": 7.9}, "range_in_decades": 0.3, "H's_rate_over_D's": 1.3}, "400 °C": {"prefactor_THz": 7.0, "log10_of_the_rate_per_second": {"r²SCAN": 8.9, "HSE06": 9.0, "DD-PBE0": 9.1, "HISS": 9.2, "HSE06, relaxed": 9.0}, "range_in_decades": 0.2, "H's_rate_over_D's": 1.2}}}, {"hop": "the proton moves to another O", "saddles_on_the_way": 3, "H_moves_Å": [2.99], "film's_change": {"furthest_move": "Zn by 1.09 Å", "move_over_0.5_Å": "2 Zn, 4 O and 2 In", "bonds_broken": "2 In–O and 3 Zn–O", "bonds_made": "2 In–O and 4 Zn–O"}, "saddle": {"its_unstable_mode_moves_most": "H", "hydrogen": [{"nearest_O_Å": 1.115, "next_O_Å": 1.36, "between_those_O_Å": 2.46, "nearest_O's_metals": "Ga at 1.90 Å (4 O), In at 2.12 Å (5 O), Zn at 2.29 Å (5 O)", "Bader_charge_e": 0.61}], "atoms_within_3.5_Å_of_the_moving_H_xyz": "H 0.00 0.00 0.00; O -0.78 -0.14 0.78; O 1.13 0.22 -0.73; In 0.02 1.60 1.71; Ga 2.28 -0.53 0.45; Ga -2.05 -1.23 -0.12; Zn 0.60 -0.65 -2.33; O -1.62 -0.79 -1.86; O 1.83 0.58 1.90; O -1.46 2.17 -0.75; Zn 0.05 -1.93 1.93; O 1.64 -2.25 0.71; O -1.12 -2.74 0.38; Zn 0.33 -3.31 -0.76; O 0.78 3.28 0.66; In -1.91 1.23 -2.61", "imaginary_wavenumber_cm⁻¹": 219}, "end": {"hydrogen_is": "a hydroxyl", "hydrogen": [{"nearest_O_Å": 1.007, "next_O_Å": 1.57, "between_those_O_Å": 2.53, "nearest_O's_metals": "Ga at 1.89 Å (4 O), In at 2.18 Å (5 O)", "Bader_charge_e": 0.61}]}, "end_over_the_start_eV": {"r²SCAN": 0.36, "HSE06": 0.34, "DD-PBE0": 0.32, "HISS": 0.26, "HSE06, relaxed": 0.35}, "barrier_eV": {"r²SCAN": 0.66, "HSE06": 0.69, "DD-PBE0": 0.71, "HISS": 0.75, "HSE06, relaxed": 0.7}, "barrier's_range_across_methods": {"eV": 0.09, "percent_of_their_mean": 13}, "zero-point_change_eV": -0.09, "rates": {"100 °C": {"prefactor_THz": 940.0, "log10_of_the_rate_per_second": {"r²SCAN": 6.1, "HSE06": 5.6, "DD-PBE0": 5.4, "HISS": 4.9, "HSE06, relaxed": 5.6}, "range_in_decades": 1.2, "H's_rate_over_D's": 1.8}, "250 °C": {"prefactor_THz": 540.0, "log10_of_the_rate_per_second": {"r²SCAN": 8.4, "HSE06": 8.0, "DD-PBE0": 7.9, "HISS": 7.5, "HSE06, relaxed": 8.0}, "range_in_decades": 0.9, "H's_rate_over_D's": 1.5}, "400 °C": {"prefactor_THz": 400.0, "log10_of_the_rate_per_second": {"r²SCAN": 9.7, "HSE06": 9.4, "DD-PBE0": 9.3, "HISS": 9.0, "HSE06, relaxed": 9.4}, "range_in_decades": 0.7, "H's_rate_over_D's": 1.4}}}, {"hop": "the proton moves to another O", "saddles_on_the_way": 3, "at_the_highest": "H turns on its O", "H_moves_Å": [2.31], "film's_change": {"furthest_move": "In by 1.44 Å", "move_over_0.5_Å": "2 In, 1 Zn and 3 O", "bonds_broken": "3 In–O and 1 Zn–O", "bonds_made": "4 In–O"}, "saddle": {"its_unstable_mode_moves_most": "H", "hydrogen": [{"nearest_O_Å": 0.981, "next_O_Å": 2.02, "between_those_O_Å": 2.76, "nearest_O's_metals": "In at 2.14 Å (5 O), In at 2.16 Å (6 O), In at 2.41 Å (6 O)", "Bader_charge_e": 0.61}], "atoms_within_3.5_Å_of_the_moving_H_xyz": "H 0.00 0.00 0.00; O 0.55 0.27 -0.77; O 0.01 0.62 1.92; O 0.65 -2.19 0.67; In 2.26 -0.92 -0.27; In -1.07 2.04 -1.02; O -2.31 -0.74 0.77; In -0.81 -1.20 2.33; In -0.03 -0.21 -2.79; O -2.05 0.40 -1.96; Zn 1.75 1.23 2.12; O -0.81 -2.11 -2.08; O 0.57 3.16 -0.46; O -1.78 2.62 0.95; In -2.76 -1.50 -1.09; Zn -0.24 -3.32 -0.68; O 3.08 -0.15 1.44", "imaginary_wavenumber_cm⁻¹": 129}, "end": {"hydrogen_is": "a hydroxyl", "hydrogen": [{"nearest_O_Å": 0.991, "next_O_Å": 1.75, "between_those_O_Å": 2.7, "nearest_O's_metals": "Zn at 1.93 Å (4 O), Zn at 2.05 Å (5 O), In at 2.14 Å (6 O)", "Bader_charge_e": 0.62}]}, "end_over_the_start_eV": {"r²SCAN": 0.71, "HSE06": 0.78, "DD-PBE0": 0.79, "HISS": 0.81, "HSE06, relaxed": 0.79}, "barrier_eV": {"r²SCAN": 0.95, "HSE06": 1.0, "DD-PBE0": 1.01, "HISS": 0.99, "HSE06, relaxed": 1.01}, "barrier's_range_across_methods": {"eV": 0.06, "percent_of_their_mean": 6}, "zero-point_change_eV": 0.0, "other_saddles_that_slow_it": [{"over_r²SCAN's_highest_eV": {"r²SCAN": 0.0, "HSE06": 0.04, "DD-PBE0": 0.05, "HISS": 0.11}, "imaginary_wavenumber_cm⁻¹": 491, "zero-point_change_eV": -0.11, "prefactor_THz": {"100 °C": 180.0, "250 °C": 85.0, "400 °C": 57.0}}], "rates": {"100 °C": {"prefactor_THz": 14.0, "log10_of_the_rate_per_second": {"r²SCAN": 0.3, "HSE06": -0.5, "DD-PBE0": -0.6, "HISS": -0.7, "HSE06, relaxed": -0.6}, "range_in_decades": 1.0, "H's_rate_over_D's": 1.1}, "250 °C": {"prefactor_THz": 18.0, "log10_of_the_rate_per_second": {"r²SCAN": 4.0, "HSE06": 3.4, "DD-PBE0": 3.3, "HISS": 3.2, "HSE06, relaxed": 3.4}, "range_in_decades": 0.8, "H's_rate_over_D's": 1.2}, "400 °C": {"prefactor_THz": 20.0, "log10_of_the_rate_per_second": {"r²SCAN": 6.1, "HSE06": 5.6, "DD-PBE0": 5.5, "HISS": 5.4, "HSE06, relaxed": 5.5}, "range_in_decades": 0.7, "H's_rate_over_D's": 1.2}}, "notes": ["Its rates, and H's over D's (in r²SCAN), count the other saddle given too, while the barrier and the prefactor beside them are those of r²SCAN's highest alone. A height over it is from single points at both saddles, as the search left them, with spin tested only at a narrow gap. Relaxed HSE06 takes HSE06's."]}], "notes": ["It also shifts to and from a neighbouring place, over less than 0.2 eV and with too low a barrier back to count as a hop."]}, {"charge": "−1", "start": {"hydrogen_is": "H on metal", "hydrogen": [{"nearest_O_Å": 2.413, "its_metals": "Ga at 1.59 Å (4 O)", "Bader_charge_e": -0.43}]}, "search": "22 relaxations at neighbouring places, 15 NEBs and 20 saddles", "ionising": "It can give electrons to the conduction band, as it becomes a hydroxyl. In r²SCAN the lowest such way found has its top 1.56 eV over the start. That is only an upper bound, and has no rate, since the band lies well over its true edge at this k-point.", "hops": [{"hop": "H moves among the metals", "saddles_on_the_way": 1, "H_moves_Å": [2.11], "film's_change": {"furthest_move": "O by 1.42 Å", "move_over_0.5_Å": "3 O", "bonds_broken": "1 Ga–O"}, "saddle": {"its_unstable_mode_moves_most": "O", "hydrogen": [{"nearest_O_Å": 2.31, "its_metals": "Ga at 1.62 Å (3 O), Ga at 2.16 Å (4 O)", "Bader_charge_e": -0.45}], "moving_O's_metals": "Ga at 1.84 Å (4 O), Zn at 1.92 Å (4 O), Zn at 1.96 Å (4 O)", "atoms_within_3.5_Å_of_the_moving_O_xyz": "O 0.00 0.00 0.00; Ga 1.45 -0.37 -1.08; Zn 0.57 0.28 1.82; Zn -1.86 0.61 0.07; H 0.32 -2.18 -0.71; Ga -1.03 -2.28 0.17; O 2.59 -1.11 0.16; O 1.88 1.43 -1.54; O -1.87 1.07 -1.83; O -2.65 -1.23 0.28; O 1.74 1.85 1.57; O -1.18 -0.01 2.76; Ga 1.90 2.53 -0.08; O -1.98 2.09 1.32; O 1.44 -1.08 2.91; O 1.98 -1.09 -2.65", "imaginary_wavenumber_cm⁻¹": 125}, "end": {"hydrogen_is": "H on metal", "hydrogen": [{"nearest_O_Å": 2.317, "its_metals": "Ga at 1.54 Å (3 O)", "Bader_charge_e": -0.41}]}, "end_over_the_start_eV": {"r²SCAN": 0.42, "HSE06": 0.4, "DD-PBE0": 0.38, "HISS": 0.32, "HSE06, relaxed": 0.41}, "barrier_eV": {"r²SCAN": 0.66, "HSE06": 0.62, "DD-PBE0": 0.6, "HISS": 0.51, "HSE06, relaxed": 0.63}, "barrier's_range_across_methods": {"eV": 0.15, "percent_of_their_mean": 24}, "zero-point_change_eV": 0.04, "rates": {"100 °C": {"prefactor_THz": 0.27, "log10_of_the_rate_per_second": {"r²SCAN": 2.5, "HSE06": 3.1, "DD-PBE0": 3.4, "HISS": 4.5, "HSE06, relaxed": 2.9}, "range_in_decades": 2.0, "H's_rate_over_D's": 1.0}, "250 °C": {"prefactor_THz": 0.34, "log10_of_the_rate_per_second": {"r²SCAN": 5.2, "HSE06": 5.6, "DD-PBE0": 5.8, "HISS": 6.6, "HSE06, relaxed": 5.5}, "range_in_decades": 1.4, "H's_rate_over_D's": 1.0}, "400 °C": {"prefactor_THz": 0.37, "log10_of_the_rate_per_second": {"r²SCAN": 6.6, "HSE06": 6.9, "DD-PBE0": 7.1, "HISS": 7.7, "HSE06, relaxed": 6.8}, "range_in_decades": 1.1, "H's_rate_over_D's": 1.0}}}, {"hop": "H moves among the metals", "saddles_on_the_way": 2, "at_the_highest": "a rearrangement on the way", "H_moves_Å": [2.88], "film's_change": {"furthest_move": "O by 1.61 Å", "move_over_0.5_Å": "1 O", "bonds_broken": "2 Zn–O"}, "saddle": {"its_unstable_mode_moves_most": "H", "hydrogen": [{"nearest_O_Å": 2.306, "its_metals": "Zn at 1.73 Å (4 O), In at 2.16 Å (5 O), Zn at 2.23 Å (4 O)", "Bader_charge_e": -0.47}], "atoms_within_3.5_Å_of_the_moving_H_xyz": "H 0.00 0.00 0.00; Zn -1.53 -0.77 0.25; In -0.34 1.19 -1.78; Zn 0.77 -1.22 1.71; O 0.55 2.24 0.05; O 0.32 -2.35 -0.02; Ga 2.14 1.12 0.05; O -1.72 -0.48 -1.71; O -1.87 0.79 1.48; O 2.11 -0.05 -1.38; O 1.98 0.34 1.67; Ga -0.76 2.25 1.40; Ga 1.84 -1.88 -1.01; O -0.97 -1.42 2.73", "imaginary_wavenumber_cm⁻¹": 191}, "end": {"hydrogen_is": "H on metal", "hydrogen": [{"nearest_O_Å": 2.452, "its_metals": "Zn at 1.62 Å (3 O), Zn at 1.72 Å (3 O)", "Bader_charge_e": -0.45}]}, "end_over_the_start_eV": {"r²SCAN": 0.33, "HSE06": 0.32, "DD-PBE0": 0.3, "HISS": 0.24, "HSE06, relaxed": 0.32}, "barrier_eV": {"r²SCAN": 0.82, "HSE06": 0.78, "DD-PBE0": 0.77, "HISS": 0.79, "HSE06, relaxed": 0.79}, "barrier's_range_across_methods": {"eV": 0.04, "percent_of_their_mean": 6}, "zero-point_change_eV": 0.0, "other_saddles_that_slow_it": [{"over_r²SCAN's_highest_eV": {"r²SCAN": -0.12, "HSE06": -0.15, "DD-PBE0": -0.15, "HISS": -0.17}, "imaginary_wavenumber_cm⁻¹": 148, "zero-point_change_eV": 0.02, "prefactor_THz": {"100 °C": 0.4, "250 °C": 0.45, "400 °C": 0.47}}], "rates": {"100 °C": {"prefactor_THz": 1.2, "log10_of_the_rate_per_second": {"r²SCAN": 1.0, "HSE06": 1.5, "DD-PBE0": 1.6, "HISS": 1.5, "HSE06, relaxed": 1.4}, "range_in_decades": 0.6, "H's_rate_over_D's": 1.2}, "250 °C": {"prefactor_THz": 1.1, "log10_of_the_rate_per_second": {"r²SCAN": 4.1, "HSE06": 4.5, "DD-PBE0": 4.6, "HISS": 4.5, "HSE06, relaxed": 4.4}, "range_in_decades": 0.5, "H's_rate_over_D's": 1.2}, "400 °C": {"prefactor_THz": 1.1, "log10_of_the_rate_per_second": {"r²SCAN": 5.8, "HSE06": 6.1, "DD-PBE0": 6.2, "HISS": 6.1, "HSE06, relaxed": 6.1}, "range_in_decades": 0.4, "H's_rate_over_D's": 1.1}}, "notes": ["Its rates, and H's over D's (in r²SCAN), count the other saddle given too, while the barrier and the prefactor beside them are those of r²SCAN's highest alone. A height over it is from single points at both saddles, as the search left them, with spin tested only at a narrow gap. Relaxed HSE06 takes HSE06's."]}]}], "note_on_the_runs": "A run of rough relaxations has up to four, with the time of all and the steps of the longest.", "run_times": ["rough r²SCAN relaxations of a search, in our DFT code, 16 runs (169 atoms): 144 to 599 s each on 8 vCPUs (AMD EPYC).", "rough r²SCAN bands, with their saddles and descents, in our DFT code, 68 runs (169 atoms): 128 to 2,256 s each on 8 vCPUs (AMD EPYC, Intel Xeon).", "r²SCAN saddle search and single point, in our DFT code, 6 runs (169 atoms): 323 to 598 s each on 8 vCPUs (AMD EPYC).", "single points in HSE06, DD-PBE0, HISS, with the search for lower states, in our DFT code, 10 runs (169 atoms): 41 to 75 s each on one H200.", "HSE06 saddle search and single point, in our DFT code, 5 runs (169 atoms): 27 to 33 s each on one H200.", "r²SCAN relaxation and single point, in our DFT code, 5 runs (169 atoms): 231 to 308 s each on 8 vCPUs (AMD EPYC).", "HSE06 relaxation and single point, in our DFT code, 5 runs (169 atoms): 22 to 29 s each on one H200.", "the whole cell's rough r²SCAN force constants, by finite differences, in our DFT code, 7 runs (169 atoms): 182 to 230 s each on one H200.", "the whole cell's rough r²SCAN force constants, by finite differences, in our DFT code, 3 runs (169 atoms): 200 to 221 s each on one H100.", "single points in r²SCAN, HSE06, DD-PBE0, HISS, with the search for lower states, in our DFT code, 6 runs (169 atoms): 42 to 55 s each on one H100."]}